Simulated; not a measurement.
{"formula": "C24H26Br2Si2", "space_group": "P-1", "property": "band gap", "method": {"name": "HSE06, without phonons or spin–orbit coupling, but for the values that name the coupling", "program": "dft", "known_error": ""}, "notes": ["Coordinates of k are in the reciprocal axes of the conventional cell."], "values": {"band_gap_eV": 2.92, "gap_type": "indirect, but nearly direct", "valence_top_at": "zone-boundary point k = (0.5, 0.5, −0.5)", "conduction_bottom_at": "zone-boundary point k = (0, 0.5, −0.5)", "least_direct_gap_eV": 2.95, "least_direct_gap_at": "zone-boundary point k = (0.5, 0.5, −0.5)", "band_gap_with_spin_orbit_eV": 2.92}, "structure": {"cell": {"a": 7.406, "b": 8.981, "c": 9.814, "alpha": 112.52, "beta": 96.25, "gamma": 94.85}, "sites": [["Si", "2i", 0.224, 0.2969, 0.0328], ["C", "2i", 0.0398, 0.993, 0.438], ["C", "2i", 0.0486, 0.1054, 0.708], ["C", "2i", 0.069, 0.2648, 0.159], ["C", "2i", 0.1143, 0.1827, 0.8388], ["C", "2i", 0.2213, 0.0804, 0.4446], ["C", "2i", 0.2688, 0.5163, 0.063], ["C", "2i", 0.2773, 0.2423, 0.5428], ["C", "2i", 0.3391, 1.0005, 0.3465], ["C", "2i", 0.442, 0.213, 0.057], ["C", "2i", 0.4484, 0.3211, 0.5461], ["C", "2i", 0.4353, 0.7639, 0.5481], ["C", "2i", 0.4883, 0.9237, 0.6492], ["H", "2i", 0.0347, 0.1357, 0.1354], ["H", "2i", 0.059, 0.6852, 0.8508], ["H", "2i", 0.1356, 0.325, 0.2752], ["H", "2i", 0.1434, 0.5731, 0.0752], ["H", "2i", 0.1858, 0.309, 0.6153], ["H", "2i", 0.2955, 0.8758, 0.2678], ["H", "2i", 0.3251, 0.5288, 0.9691], ["H", "2i", 0.3675, 0.5849, 0.1641], ["H", "2i", 0.4098, 0.0899, 0.0517], ["H", "2i", 0.3954, 0.9877, 0.7219], ["H", "2i", 0.5247, 0.2856, 0.1658], ["H", "2i", 0.4895, 0.4477, 0.6199], ["H", "2i", 0.4739, 0.7919, 0.029], ["Br", "2i", 0.198, 0.6597, 0.5404]], "relaxed_in": "r²SCAN+rVV10", "starting_structure": "a measured one from the Crystallography Open Database"}, "ground_state": {"method": "r²SCAN+rVV10", "program": "dft", "energy_above_hull_meV_per_atom": 214, "band_gap_eV": 2.31, "magnetic_order": "none"}, "notes_on_the_results": {"notes": ["Spin–orbit coupling doesn't change the gap in r²SCAN on this structure, and so is taken not to change HSE06's."]}, "run_times": {"this_property": ["HSE06 single point with band energies (54 atoms, 18 k-points, bands at 6 k-points): 33 s on 32 vCPUs (Intel Xeon).", "r²SCAN single point, 2 runs (54 atoms): 11 s (18 k-points) and 14 s (80 k-points) on 16 vCPUs.", "r²SCAN single point with band energies, 2 runs (54 atoms, 18 k-points): 9 s (bands at 30 k-points) and 16 s (bands at 77 k-points) on 16 vCPUs.", "r²SCAN+SOC single point with band energies (54 atoms, 18 k-points, with a search for the band edges over many further k-points): 18 s on 16 vCPUs (AMD EPYC).", "Together these used 36 vCPU-minutes.", "Of these, the runs added for a study of the band edges with spin–orbit coupling (methods run: r²SCAN, r²SCAN+SOC) used 18 vCPU-minutes.", "A calculation may also rest on runs that weren't added for it."]}}